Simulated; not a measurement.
{"formula": "V2O5", "space_group": "Pnma", "property": "orbital make-up of the electronic states", "method": {"name": "r²SCAN+rVV10, with Löwdin's projections of the states", "program": "our DFT code", "known_error": "In our tests on 61 crystals, our DFT code and VASP agreed within 0.05 eV on a centre and 1 point on a share nine times in ten, but another choice of orbitals often changes a share by 10 to 60% of itself, and typically moves a centre by 0.1 eV, or by 0.3 for an early metal's d and 0.7 for a metal's p."}, "notes": ["Our DFT code projects the states on free atoms' orbitals, made orthogonal by Löwdin's method, and our own script averages over energy, so counts and shares are approximate.", "A shell's centre is the mean energy of the middle 80% of its filled states, over all its element's atoms, and its marks are the means around their 10% and 90% points. Its count includes its share of the bonds, so a formally empty shell has one too.", "What a shell has below the lowest energy that is counted, as in the 2s bands of N, O and F, is left out, so its count can be short.", "Energies are from the valence-band top, and states are counted down to −12 eV. A shell may have gaps between its marks, so its centre is a mean and needn't be a level. Weight in a distant band can pull a mark far out, and the centre too.", "The shares of the highest filled and the lowest empty state are means over any states that are degenerate with them. Those within 0.3 eV can differ, since a flatter band nearby can outweigh that state.", "The rest of the states lies in shells that aren't named, such as most elements' outer s, or in no orbital, as between the atoms. Most metals' empty p shells aren't projected on, so their neighbours' counts and shares take in part of that weight.", "The remaining notes are on the crystal's structure and ground state.", "In our tests on thirteen oxides of pentavalent V, the gap in r²SCAN was from 13% narrower than the measured one to 30% wider, and more often wider."], "caution": "The crystal's structure or ground state is in some doubt; see the notes after the results.", "values": {"filled_shells": {"V 3d": {"electrons_per_atom": 2.9, "centre_eV": -3.04, "lower_mark_eV": -4.5, "upper_mark_eV": -1.4}, "O 2p": {"electrons_per_atom": 4.7, "centre_eV": -2.16, "lower_mark_eV": -4.3, "upper_mark_eV": -0.4}}, "shares_within_0.3_eV_of_the_valence_band_top_percent": {"O 2p": 95, "V 3d": 3, "the rest": 2}, "shares_within_0.3_eV_of_the_conduction_band_bottom_percent": {"V 3d": 89, "O 2p": 10, "the rest": 1}, "shares_of_the_highest_filled_state_percent": {"O 2p": 97, "V 3d": 2, "the rest": 1}, "shares_of_the_lowest_empty_state_percent": {"V 3d": 95, "O 2p": 5}}, "structure": {"cell": {"a": 9.897, "b": 3.555, "c": 9.849}, "sites": [["V", "4c", 0.0703, 0.25, 0.1064], ["V", "4c", 0.374, 0.25, 0.0168], ["O", "4c", 0.0711, 0.25, 0.5372], ["O", "4c", 0.2441, 0.25, 0.1437], ["O", "4c", 0.2882, 0.25, 0.8826], ["O", "4c", 0.4359, 0.25, 0.544], ["O", "4c", 0.4955, 0.25, 0.2523]], "relaxed_in": "r²SCAN+rVV10", "starting_structure": "a calculated one from the Materials Project"}, "ground_state": {"method": "r²SCAN+rVV10", "program": "our DFT code", "energy_above_hull_meV_per_atom": 26, "magnetic_order": "none"}, "notes_on_the_results": {"notes": ["The remaining notes are on the crystal's structure and ground state.", "The crystal lies 26 meV per atom above another structure of this formula, one from our own calculations in space group P4/n."]}, "run_times": {"this_property": ["Our DFT code, r²SCAN+rVV10 single point with density of states (28 atoms, 63 k-points, 576-point k-mesh for the density of states): 36 s on 16 vCPUs (AMD EPYC)."]}}